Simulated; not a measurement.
{"formula": "Cs2AgCeI6", "space_group": "Fm-3m", "property": "orbital make-up of the electronic states", "method": {"name": "r²SCAN+U (U = 1 eV on Ce), with Löwdin's projections of the states", "program": "dft", "known_error": "We haven't tested it with a U on an f shell, and without a U another choice of orbitals often changes a share by 10 to 60% of itself, and typically moves a centre by 0.1 eV, or by 0.3 for an early metal's d and 0.7 for a metal's p."}, "notes": ["The DFT code projects the states on free atoms' orbitals, made orthogonal by Löwdin's method, and our own script averages over energy, so counts and shares are approximate.", "A shell's centre is the mean energy of the middle 80% of its filled states, over all its element's atoms, and its marks are the means around their 10% and 90% points. Its count includes its share of the bonds, so a formally empty shell has one too.", "Energies are from the valence-band top, and states are counted down to −12 eV, or −17 for Cs 5p, Ce 5d and I 5p. A shell may have gaps between its marks, so its centre is a mean and needn't be a level. Weight in a distant band can pull a mark far out, and the centre too.", "The U lowers the filled states of the shell that it acts on and raises the empty ones, so these figures depend on its size.", "The shares of the highest filled and the lowest empty state are means over any states that are degenerate with them. Those within 0.3 eV can differ, since a flatter band nearby can outweigh that state.", "The rest of the states lies in shells that aren't named, such as most elements' outer s, or in no orbital, as between the atoms. Most metals' empty p shells aren't projected on, so their neighbours' counts and shares take in part of that weight.", "The empty d shell of Cs isn't projected on, so the other atoms' shares take in part of that weight.", "The d shell of Ce is wide enough to take in part of the neighbours' states, so its weight in the filled states can be too high.", "These states are calculated without spin–orbit coupling, which would split Ce 4f, Cs 5p and I 5p.", "The remaining notes are on the crystal's structure and ground state.", "In our tests on UO₂, CeO₂ and CeF₃, the gap in r²SCAN+U was about 1 to 3 eV too narrow (against the measured gaps in Chen and Kaltsoyannis, J. Phys. Chem. C 126, 11426, 2022; Lukens et al., Chemical Science, 2023; and Itoh et al., Journal of Luminescence, 2009).", "r²SCAN+U can choose the wrong magnetic order, or give one to a crystal that really has none."], "caution": "The crystal's structure or ground state is in some doubt; see the notes after the results.", "values": {"filled_shells": {"Cs 5p": {"electrons_per_atom": 6.0, "centre_eV": -8.08, "lower_mark_eV": -8.1, "upper_mark_eV": -8.1}, "Ag 4d": {"electrons_per_atom": 10.0, "centre_eV": -2.81, "lower_mark_eV": -3.5, "upper_mark_eV": -1.1}, "Ce 5d": {"electrons_per_atom": 1.8, "centre_eV": null, "lower_mark_eV": null, "upper_mark_eV": -1.0}, "Ce 4f": {"electrons_per_atom": 1.2, "centre_eV": -0.05, "lower_mark_eV": -1.0, "upper_mark_eV": 0.0}, "I 5p": {"electrons_per_atom": 5.5, "centre_eV": -1.63, "lower_mark_eV": -3.1, "upper_mark_eV": -0.7}}, "shares_within_0.3_eV_of_the_valence_band_top_percent": {"Ce 4f": 98, "I 5p": 2, "Ag 4d": 1}, "shares_within_0.3_eV_of_the_conduction_band_bottom_percent": {"Ce 4f": 95, "I 5p": 3, "the rest": 2}, "shares_of_the_highest_filled_state_percent": {"Ce 4f": 100}, "shares_of_the_lowest_empty_state_percent": {"Ce 4f": 96, "I 5p": 1, "the rest": 4}, "other_spins_edge_below_the_valence_band_top_eV": 0.28, "other_spins_edge_above_the_conduction_band_bottom_eV": 0.9, "top_and_bottom_have_opposite_spins": false}, "structure": {"cell": {"a": 12.291}, "sites": [["Cs", "8c", 0.25, 0.25, 0.25], ["Ag", "4a", 0, 0, 0], ["Ce", "4b", 0.5, 0.5, 0.5], ["I", "24e", 0.2459, 0, 0]], "relaxed_in": "r²SCAN+U (U = 1 eV on Ce)", "starting_structure": "a calculated one from the Materials Project"}, "ground_state": {"method": "r²SCAN+U", "program": "dft", "energy_above_hull_meV_per_atom": 18, "magnetic_order": "ferromagnetic", "kind_of_order_is_decided_in_this_method": false}, "notes_on_the_results": {"notes": ["Part of Ce 5d lies far down, among the s bands, which pull its lower mark down to −10.6 eV, and can pull its centre too, which comes out at −2.83 eV, so neither is given as a value.", "The highest energy at which Cs 5p holds most of the states is −8.06 eV, and the next band begins 4.15 eV above that.", "The remaining notes are on the crystal's structure and ground state.", "The magnetic order is undecided, since the lowest states are too close to rank with confidence. The spins lie 8.7 Å or more apart and hardly couple, so they would be paramagnetic at all but the lowest temperatures.", "The electrons with a U may settle in several states, and this is the lowest that a search found in this cell."]}, "run_times": {"this_property": ["r²SCAN+U single point with density of states (10 atoms, 4×4×4 k-mesh, 8×8×8 k-mesh for the density of states, spin-polarised): 50 s on 16 vCPUs (Intel Xeon)."]}}